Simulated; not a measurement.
{"formula": "La4Bi2SeS", "space_group": "Imma", "property": "relaxed structure and formation energy", "method": {"name": "r²SCAN+rVV10", "program": "dft"}, "notes": ["A learned potential took the relaxation's first steps, and DFT finished it. No distortion of lower symmetry was looked for, except any that an order of spins or orbitals brings, so the crystal may be unstable against one.", "The values with spin–orbit coupling rest on a further run, with no atom moved. All the others leave it out.", "The hull is built from a list of measured and predicted phases of these elements, in the same method. Most of those were relaxed by a learned potential and then loosely by DFT, which in a few left the potential's cell as it was.", "Without spin–orbit coupling, which lowers free atoms of Tl, Pb, Bi and Po, the cohesive energy is too high.", "The states at the Fermi level are averaged over about 0.1 eV.", "A label such as La1 counts that element's sites, in the structure's order.", "The formation energy is relative to double hcp La, rhombohedral Bi, trigonal Se and orthorhombic S₈.", "Our list of phases has no other structure of this formula, so none was compared."], "structure": {"cell": {"a": 8.909, "b": 8.921, "c": 12.602}, "sites": [["La", "8h", 0, 0.0184, 0.744], ["La", "8i", 0.2377, 0.25, 0.5097], ["Bi", "4a", 0, 0, 0], ["Bi", "4c", 0.25, 0.25, 0.25], ["Se", "4b", 0, 0, 0.5], ["S", "4d", 0.25, 0.25, 0.75]], "relaxed_in": "r²SCAN+rVV10", "before_relaxation": {"source": "a calculated one from the Alexandria database", "space_group": "Imma", "cell": {"a": 8.94, "b": 8.97, "c": 12.665}, "sites": [["La", "8h", 0, 0.02, 0.7436], ["La", "8i", 0.2369, 0.25, 0.5103], ["Bi", "4a", 0, 0, 0], ["Bi", "4c", 0.25, 0.25, 0.25], ["Se", "4b", 0, 0, 0.5], ["S", "4d", 0.25, 0.25, 0.75]]}}, "values": {"formation_energy_eV_per_atom": -1.795, "energy_above_hull_meV_per_atom": 44, "cohesive_energy_eV_per_atom": 5.27, "band_gap_eV": 0.0, "states_at_fermi_level_per_eV_per_atom": 0.36, "unenhanced_sommerfeld_coefficient_mJ_per_K2_per_mol_of_atoms": 0.85, "density_g_per_cm3": 7.19, "volume_Å3_per_atom": 31.3, "magnetic_order": "none", "formation_energy_with_spin_orbit_eV_per_atom": -1.789, "band_gap_with_spin_orbit_eV": 0.0, "states_at_fermi_level_with_spin_orbit_per_eV_per_atom": 0.37, "dimensions_of_bonding": 3, "is_polar": false, "nearest_neighbours_Å": {"La–S": 3.03, "La–Se": 3.08, "La–Bi": 3.23}, "neighbours": {"La1": "2 S at 3.04 Å, 1 Se at 3.08 Å and 3 Bi (1 at 3.23 and 2 at 3.27 Å)", "La2": "1 S at 3.03 Å, 2 Se at 3.08 Å and 3 Bi (2 at 3.23 and 1 at 3.27 Å)", "Bi1": "6 La at 3.23 Å [octahedron, angles 86 to 94°]", "Bi2": "6 La at 3.27 Å [octahedron, angles 86 to 94°]", "Se": "6 La at 3.08 Å [SeLa₆ octahedron, angles 86 to 94°]", "S": "6 La (2 at 3.03 and 4 at 3.04 Å) [SLa₆ octahedron, angles 86 to 94°]"}, "lowest_mixture_of_other_formulas": [{"formula": "LaBi", "space_group": "Fm-3m", "share_of_atoms": 0.5, "formation_energy_eV_per_atom": -1.305, "structure_is_from": "the Materials Project"}, {"formula": "La2SeS", "space_group": "R-3m", "share_of_atoms": 0.5, "formation_energy_eV_per_atom": -2.372, "structure_is_from": "Alexandria"}], "energy_above_that_mixture_meV_per_atom": 44}, "notes_on_the_results": {"notes": ["Through its 1 Se and 2 S, La1 shares edges with 3 La, and corners with 9 La (La–S/Se–La 93 to 180°). Through its 2 Se and 1 S, La2 shares edges with 3 La, and corners with 9 La (La–S/Se–La 93 to 180°). That count leaves out Bi.", "No lower state came from starting with parallel spins."], "on_the_method": {"known_error": "On compounds with a large volume per atom in our tests, it missed measured formation enthalpies by 0.06 eV per atom and volumes by 1.7% on average. Its competing phases and elements may have used any of our builds. Put on one zero, their energies agreed within 0.13 meV per atom in nine of ten, but about one magnetic run in fifty ended in another state."}}, "run_times": {"relaxation_and_ground_state": ["The learned potential PET-MAD, first guess at the structure, which DFT may not use (16 atoms): 14 s on 4 vCPUs (AMD EPYC).", "r²SCAN+rVV10 single point, 2 runs (16 atoms): 22 s (72 k-points, light settings) and 38 s (3×3×3 k-mesh, spin-polarised) on 4 vCPUs (Intel Xeon).", "r²SCAN+rVV10 single point, 3 runs (16 atoms): from 11 s (72 k-points, spin-polarised, light settings) to 31 s (192 k-points) on 16 vCPUs, summing to 63 s.", "r²SCAN+rVV10 relaxation (16 atoms, 72 k-points, 4 steps): 20 s on 16 vCPUs (Intel Xeon).", "r²SCAN+rVV10 single point with band energies (16 atoms, 5×5×5 k-mesh, bands at 98 k-points): 30 s on 16 vCPUs (AMD EPYC).", "r²SCAN+rVV10 single point with density of states (16 atoms, 48 k-points, 384-point k-mesh for the density of states): 17 s on 16 vCPUs (AMD EPYC).", "r²SCAN+rVV10+SOC single point with density of states (16 atoms, 48 k-points, 384-point k-mesh for the density of states): 95 s on 16 vCPUs (Intel Xeon).", "Together these used 65 vCPU-minutes."]}}